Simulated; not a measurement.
{"formula": "ZrS2", "space_group": "P-3m1", "property": "point defect", "of": {"defect": "S vacancy"}, "method": {"name": "r²SCAN+rVV10 supercell at one k-point, searched from several starting structures in PBEsol, corrected for its size, and set against HSE06's band edges", "program": "VASP 6.6.1, with our DFT code for the band edges and the permittivity, and pydefect 0.10.1 for the correction", "known_error": "Seven anion vacancies' levels were 0.6 eV from measured ones on average; formation energies were 0.5 eV off for Schottky and Frenkel pairs, nearly all in halides, and a like calculation of neutral oxygen vacancies was 0.8 eV off."}, "notes": ["Charges from +2 to 0 were calculated, in a supercell of 54 atoms whose images lie 11.0 Å apart. There, at one mean-value k-point, away from Γ, VASP relaxed five defect structures with PBEsol, and then, with r²SCAN+rVV10, the best at each charge that the defect held. A relaxation stops, often at its first step in the second functional, once it is predicted to gain under 4 meV more in the first or 8 meV in the second, and that gain is counted. One that runs out of steps may have up to 50 meV left. The size correction (after Kumagai and Oba) uses a static permittivity of 6 to 43 by axis.", "The remaining notes are on the crystal's structure and ground state.", "A crystal with this formula and space group has been made, but this one began from another, predicted structure, and needn't have the same arrangement of atoms.", "The gap in r²SCAN+rVV10 is typically 20 to 30% too narrow, by our tests."], "caution": "Some of these results are doubtful; see the notes after them.", "structure": {"cell": {"a": 3.674, "c": 5.862}, "sites": [["Zr", "1a", 0, 0, 0], ["S", "2d", "1/3", "2/3", 0.2461]], "relaxed_in": "r²SCAN+rVV10", "starting_structure": "a guess, made by putting other elements into another crystal's structure, and relaxing or resizing it with learned potentials"}, "values": {"host_band_gap_eV": 1.68, "stable_charges": [2, 1], "further_charges_may_be_stable": true, "transition_levels": [{"charges": "+2/+1", "above_valence_band_eV": null, "below_conduction_band_eV": null}], "formation_energy_with_fermi_level_at_valence_band_top_eV": {"+2": -0.29, "+1": null}, "formation_energy_with_fermi_level_in_mid_gap_eV": 1.39, "growth_for_these_energies": {"favours_the_defect": "most", "chemical_potentials_from_elements_at_0_K_eV": {"S": -1.3}, "in_equilibrium_with": ["solid Zr₅S₈ (structure by analogy)"]}, "opposite_growth": {"chemical_potentials_from_elements_at_0_K_eV": {"S": -0.37}, "in_equilibrium_with": ["solid ZrS₃ from the Materials Project"], "adds_to_formation_energy_eV": 0.93}}, "ground_state": {"method": "r²SCAN+rVV10", "program": "our DFT code", "energy_above_hull_meV_per_atom": 0, "magnetic_order": "none"}, "notes_on_the_results": {"notes": ["Aligned by the mean electrostatic potential, HSE06's valence-band top lies 0.31 eV below r²SCAN+rVV10's, and its conduction-band bottom 0.20 eV above r²SCAN+rVV10's, whose gap is 1.17 eV with the supercell's settings. Unless it is said below, a deep level stays put while those edges move, so its depth changes by that edge's shift.", "The level (+2/+1) isn't settled: at a charge of +1, the search for a trapped electron found only one that has at most a quarter of its orbital on any one atom, and whose depth this method can't give. It isn't known whether the defect can turn negative.", "At a charge of +2, its 3 nearest Zr (at first 2.57 Å away) move about 0.3 Å outwards.", "These further numbers aren't settled. A state at a charge of +1 isn't counted, since a carrier might trap itself more deeply. If it is counted, then by r²SCAN+rVV10's own states, at +2 and +1, (+2/+1) lies 0.29 eV below the conduction-band bottom. A carrier in a wide orbital is counted from its band edge there, and moves with it from r²SCAN to HSE06. The energy of an electron in a wide orbital depends on the cell. At its one k-point, the perfect crystal's lowest empty level lies 0.19 eV above the conduction-band bottom. At a charge of +1 the search for a trapped electron found one that is bound by 0.25 eV, but only 22% of it lies on its leading atom. The distortion that traps the electron costs 0.62 eV, so that its light would peak at 0.80 eV.", "Whether a charge more negative than +1 is stable isn't known, since that turns on an energy that this method can't give.", "These numbers aren't settled, and are only for information. With the Fermi level at the valence-band top, the formation energy came out at 1.31 eV or less at a charge of +1 and 2.96 eV or less at 0. A bound isn't a run's energy, but that of the next charge with a weakly bound carrier added.", "With the Fermi level less than 0.14 eV above the valence-band top its energy is below zero, so it would form until it had pushed the Fermi level back.", "The remaining notes are on the crystal's structure and ground state.", "The crystal's relaxation began in space group P-3m1 with 9 atoms in the primitive cell, and ended within 0.03 Å of a smaller cell in that group."]}, "run_times": {"this_property": ["Our DFT code, r²SCAN single point, 2 runs (3 atoms): 3 s (144 k-points) and 4 s (700 k-points) on 4 vCPUs (AMD EPYC).", "Our DFT code, r²SCAN single point with band energies, 2 runs (3 atoms, 144 k-points): 4 s (bands at 41 k-points) and 6 s (bands at 127 k-points) on 4 vCPUs (AMD EPYC).", "Our DFT code, HSE06 single point with band energies (3 atoms, 288 k-points, bands at 3 k-points): 15 s on 16 vCPUs (Intel Xeon).", "Our DFT code, r²SCAN single point with band energies (3 atoms, 288 k-points, bands at 4 k-points): 4 s on 4 vCPUs (Intel Xeon).", "Our DFT code, r²SCAN DFPT Γ-point phonons, permittivity and Born charges with their ground state (3 atoms, 288 k-points, further k-points of its own for the field's response): 17 s on 4 vCPUs (Intel Xeon).", "pydefect, finite-size charge corrections, 8 runs: 2 to 4 s each on 4 vCPUs, summing to 19 s.", "Its runs, timed or not, include those on the perfect crystal, and any on an element, but not those behind its hull of competing phases."]}}